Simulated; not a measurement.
{"formula": "EuAgP4O12", "space_group": "P2_1/c", "property": "refractive index and optical absorption", "method": {"name": "r²SCAN by independent particles, moved to HSE06's gap, without excitons, local fields, phonons or spin–orbit coupling", "program": "dft", "known_error": "Our tests don't cover a spectrum that fails its checks."}, "notes": ["Optical spectrum by independent particles, in the DFT code with r²SCAN, without excitons, local fields, phonons or spin–orbit coupling. Every transition is moved up by 2.19 eV, which makes the least direct gap 2.28 eV, as in HSE06. That is also its band gap.", "The remaining notes are on the crystal's structure and ground state.", "r²SCAN puts Eu's filled 4f levels too high, which narrows the gap of a compound of divalent Eu or closes it, and its volume can be 5% too small. It also binds trivalent Eu too weakly, by about 0.6 eV for each Eu atom beyond its usual error, in our test against measurement.", "Beside the open 4f shell of trivalent Ce, Eu or Yb, the gap in r²SCAN usually opens at the 4f levels, and was 4 to 8 times too narrow in our tests on five oxides.", "r²SCAN can choose the wrong magnetic order, or give one to a crystal that really has none."], "caution": "Some of these results are doubtful; see the notes after them.", "structure": {"cell": {"a": 7.245, "b": 13.119, "c": 12.327, "beta": 126.63}, "sites": [["Ag", "4e", 0.0667, 0.2233, 0.0652], ["Eu", "4e", 0.4908, 0.2173, 0.9772], ["P", "4e", 0.0322, 0.5898, 0.7992], ["P", "4e", 0.0476, 0.6273, 0.1962], ["P", "4e", 0.3609, 0.6145, 0.7375], ["P", "4e", 0.5015, 0.6006, 0.2543], ["O", "4e", 0.0856, 0.0216, 0.3655], ["O", "4e", 0.114, 0.2107, 0.3916], ["O", "4e", 0.1241, 0.5801, 0.7095], ["O", "4e", 0.1653, 0.6309, 0.3445], ["O", "4e", 0.1772, 0.662, 0.9143], ["O", "4e", 0.2201, 0.108, 0.794], ["O", "4e", 0.2331, 0.6236, 0.1653], ["O", "4e", 0.3041, 0.6441, 0.6039], ["O", "4e", 0.387, 0.1062, 0.0974], ["O", "4e", 0.3971, 0.1663, 0.2977], ["O", "4e", 0.482, 0.6899, 0.849], ["O", "4e", 0.49, 0.0133, 0.7063]], "relaxed_in": "r²SCAN", "starting_structure": "a measured one from the Crystallography Open Database"}, "values": {"refractive_index_at_589_nm": null, "onset_of_direct_absorption_at_1_per_μm_eV": null}, "ground_state": {"method": "r²SCAN", "program": "dft", "energy_above_hull_meV_per_atom": 0, "magnetic_order": "ferromagnetic", "kind_of_order_is_decided_in_this_method": false}, "notes_on_the_results": {"notes": ["The unshifted direct gap is under 0.15 eV. The dipoles grow as one over that gap, and a shift doesn't shrink them, so the absorption near the edge can be far too high. So none of the figures in these notes is given as a value.", "The transition across r²SCAN's least direct gap, at Γ, is forbidden or nearly so: its Kane energy 2|p|²/m is under 0.01 eV. No transition at that point up to 3.0 eV higher has a mean Kane energy of 1 eV. But absorption is strong just above that gap, from transitions at other k-points, so this one doesn't describe the edge, which is given no Kane energy.", "Averaged over polarisations, absorption reaches 1 per μm (10⁴ cm⁻¹) at 2.28 eV, which is at the band gap of 2.28 eV, and 10 per μm at 2.28 eV. At 589 nm (2.10 eV) there is none.", "Up to 9 eV, the mean ε₂, smoothed by 0.1 eV, has a peak of 0.30 at 4.4 eV.", "With the ions held, the mean permittivity is 3.04 in the static limit, for a long-wave index of 1.74 and a birefringence of 0.220. At 589 nm the mean refractive index is 2.16 (1.83 along a, 1.84 along b and 2.69 perpendicular to the ab plane), with a birefringence of 0.860. The mean index doesn't rise from 656 nm to 486, where it is 1.94 and 1.48, so it has no Abbe number.", "Sunlight (AM1.5G) offers 9.3 mA/cm² above the band gap of 2.28 eV, of which a film 500 nm thick on a mirror, with no reflection at its front, absorbs 6.6. With only the radiative loss of a perfect absorber with that gap, the film's efficiency would be 12.0%.", "The shift exceeds the gap that it corrects, so the strength of the absorption near the edge is uncertain. In a magnet one shift for all transitions is crude, and those within an ion's own shell, which colour many such crystals, are missing. r²SCAN misplaces the f levels of Eu, so the transitions from or to them are unreliable.", "The remaining notes are on the crystal's structure and ground state.", "Its Eu has a moment of about 6 μB, which marks it as trivalent, or nearly so. The real trivalent ion has no moment in its ground state, since its orbital moment, which is left out here, cancels its spin. r²SCAN also puts its one empty majority-spin 4f level at or just above the Fermi level, which closes any real gap or makes it far too narrow.", "The magnetic order is undecided, since the lowest states are too close to rank with confidence."]}, "run_times": {"this_property": ["HSE06 single point with band energies (72 atoms, 6 k-points, bands at 7 k-points, spin-polarised): 4.0 min on 32 vCPUs (Intel Xeon).", "r²SCAN single point with independent-particle optics (72 atoms, 96 k-points, 48-point k-mesh for the optics, 521 bands, k·p interpolation between the k-points, spin-polarised): 14 min on 16 vCPUs (Intel Xeon).", "r²SCAN single point with independent-particle optics (72 atoms, 96 k-points, 1 k-point for the optics, 129 empty bands, spin-polarised): 15 min on 16 vCPUs (AMD EPYC).", "Together these used 9.9 vCPU-hours."]}}